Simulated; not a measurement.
{"formula": "V2CrPd9", "space_group": "P4/mmm", "property": "Bader charges", "method": {"name": "r²SCAN, with Bader's analysis of the density", "program": "our DFT code", "known_error": "In our tests on over 100 crystals, our DFT code's and VASP's mean charges of an element differed by 0.01 e in the median, and by about 0.3 e at most, in perchlorates, where our DFT code's match a calculation with all the electrons."}, "notes": ["A Bader charge is not an oxidation state: in a salt it's usually smaller, and in an alloy it also counts how the atoms share the space.", "Our own script averages the atoms' charges, and gives any maximum of the density on a bond between two like atoms of a non-metal or metalloid to those atoms.", "Electrons between the atoms, as in an electride, count as an atom's unless the density has a maximum there.", "The remaining notes are on the crystal's structure and ground state.", "r²SCAN can give a metal moments that are too large, or that the real one lacks, and can choose the wrong order."], "structure": {"cell": {"a": 3.874, "c": 11.723}, "sites": [["V", "2g", 0, 0, 0.3296], ["Cr", "1a", 0, 0, 0], ["Pd", "1c", 0.5, 0.5, 0], ["Pd", "2e", 0, 0.5, 0.5], ["Pd", "2h", 0.5, 0.5, 0.3356], ["Pd", "4i", 0, 0.5, 0.1705]], "relaxed_in": "r²SCAN", "starting_structure": "a calculated one from the Alexandria database"}, "values": {"mean_charges_e": {"V": 1.28, "Cr": 0.98, "Pd": -0.39}, "mean_basin_volumes_Å3": {"V": 10.1, "Cr": 10.9, "Pd": 16.1}}, "ground_state": {"method": "r²SCAN", "program": "our DFT code", "energy_above_hull_meV_per_atom": 0, "magnetic_order": "antiferromagnetic"}, "run_times": {"this_property": ["Our DFT code, r²SCAN single point with Bader charges (24 atoms, 243 k-points, spin-polarised): 46 s on 16 vCPUs (AMD EPYC)."]}}